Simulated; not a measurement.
{"formula": "PrMn7O12", "space_group": "R-3", "property": "plasma frequency and Fermi velocity", "method": {"name": "r²SCAN+U (U = 1.7 eV on Mn)", "program": "Our DFT code and BoltzTraP2 26.3.1", "known_error": "In our tests on 28 metals, its plasma frequencies missed the measured ones by 13% in the median and were mostly too high, most of all in the magnets Fe and FeSn, at 1.7 and 2.6 times the measured."}, "notes": ["BoltzTraP2 interpolated the bands from 464 irreducible k-points. The sums over the Fermi surface are at 300 K, without spin–orbit coupling. The plasma frequency is Drude's, unscreened. All electrons are taken to have one mean free path λ, which isn't calculated. Correlations that make electrons heavier are left out.", "These figures depend on the U, and this method can leave a real Mott insulator metallic.", "These are the figures of the magnetic order that is given, and can change much with that order.", "The remaining notes are on the crystal's structure and ground state.", "Pr is calculated as trivalent, with its 4f electrons held in the core, so their moment and levels are left out. Its PAW file is pslibrary's, regenerated with an added f projector that was set by agreement with VASP.", "r²SCAN+U can choose the wrong magnetic order, or give one to a crystal that really has none."], "caution": "The crystal's structure or ground state is in some doubt; see the notes after the results.", "values": {"plasma_frequency_eV": 1.95, "rms_fermi_velocity_1e5_m_per_s": 3.84, "resistivity_times_mean_free_path_1e-16_ohm_m2": 53.1, "lowest_plasma_frequency_eV": 1.73, "highest_plasma_frequency_eV": 2.06, "resistivity_times_mean_free_path_along_best_axis_1e-16_ohm_m2": 46.9, "resistivity_times_mean_free_path_along_worst_axis_1e-16_ohm_m2": 72.3, "spin_polarisation_of_current_percent": 100}, "structure": {"cell": {"a": 10.593, "c": 6.457}, "sites": [["Pr", "3a", 0, 0, 0], ["Mn", "3b", 0, 0, 0.5], ["Mn", "9d", 0.5, 0, 0.5], ["Mn", "9e", 0.5, 0, 0], ["O", "18f", 0.0105, 0.1558, 0.6751], ["O", "18f", 0.0468, 0.2661, 0.0854]], "relaxed_in": "r²SCAN+U (U = 1.7 eV on Mn)", "starting_structure": "a calculated one from the Materials Project"}, "ground_state": {"method": "r²SCAN+U", "program": "our DFT code", "energy_above_hull_meV_per_atom": 12, "magnetic_order_without_4f_moments": "ferromagnetic", "kind_of_order_is_decided_in_this_method": false}, "notes_on_the_results": {"notes": ["The plasma frequency is 2.06 eV in the ab plane and 1.73 along c, with a root mean square of 1.95.", "The resistivity times λ is 46.9 × 10⁻¹⁶ Ω m² in the ab plane and 72.3 along c, with a harmonic mean of 53.1.", "The mean plasma frequency is 1.95 eV for the majority spin and 0.00 eV for the minority spin, which add in squares. In these sums the two spins have 0.10 and 0.00 states per eV and atom. With one relaxation time, the current's spin polarisation is 100%, in favour of the majority spin.", "The remaining notes are on the crystal's structure and ground state.", "The Mn ions lie on a symmetry axis and, by a rough count from the net moment, may have their d level partly filled, and no run started from a Jahn–Teller distortion that alternates from ion to ion. So r²SCAN+U could have missed a gap that needs such a distortion, or an order of the orbitals or charges.", "The crystal comes out as a metal with its U, which suits insulators: a U favours moments, and an order of charges or orbitals that would open a gap can be missed."]}, "run_times": {"this_property": ["Our DFT code, r²SCAN+U single point with band energies, 6 runs (20 atoms, 8×8×8 k-mesh, spin-polarised): from 32 s (bands at 60 k-points) to 87 s (bands at 320 k-points) on 16 vCPUs (AMD EPYC), summing to 5.8 min.", "BoltzTraP2, band interpolation and Boltzmann transport, 3 runs (20 atoms, 6 bands): from 2 s (60 irreducible k-points) to 3 s (464 irreducible k-points) on 4 vCPUs (Intel Xeon), summing to 7 s.", "Together these used 93 vCPU-minutes."]}}